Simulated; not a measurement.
{"formula": "Nd3Pd5Sn5", "space_group": "C2/m", "property": "plasma frequency and Fermi velocity", "method": {"name": "r²SCAN", "program": "Our DFT code and BoltzTraP2 26.3.1", "known_error": "In our tests on 28 metals, its plasma frequencies missed the measured ones by 13% in the median and were mostly too high, most of all in the magnets Fe and FeSn, at 1.7 and 2.6 times the measured."}, "notes": ["BoltzTraP2 interpolated the bands from 787 irreducible k-points. The sums over the Fermi surface are at 300 K, without spin–orbit coupling. The plasma frequency is Drude's, unscreened. All electrons are taken to have one mean free path λ, which isn't calculated. Correlations that make electrons heavier are left out.", "The remaining notes are on the crystal's structure and ground state.", "Nd is calculated as trivalent, with its 4f electrons held in the core, so their moment and levels are left out. Its PAW file is pslibrary's, regenerated with an added f projector that was set by agreement with VASP.", "The ground state's values with spin–orbit coupling are our DFT code's without it, plus the changes that VASP finds in r²SCAN, since our DFT code can't add it with our PAW files that hold 4f electrons in the core."], "values": {"plasma_frequency_eV": 2.66, "rms_fermi_velocity_1e5_m_per_s": 3.85, "resistivity_times_mean_free_path_1e-16_ohm_m2": 29.4, "lowest_plasma_frequency_eV": 1.68, "highest_plasma_frequency_eV": 3.62, "resistivity_times_mean_free_path_along_best_axis_1e-16_ohm_m2": 16.7, "resistivity_times_mean_free_path_along_worst_axis_1e-16_ohm_m2": 62.2}, "structure": {"cell": {"a": 17.567, "b": 4.564, "c": 14.332, "beta": 99.27}, "sites": [["Nd", "4i", 0.1019, 0, 0.2143], ["Nd", "4i", 0.1356, 0, 0.5854], ["Nd", "4i", 0.1378, 0, 0.8725], ["Pd", "4i", 0.0348, 0, 0.3861], ["Pd", "4i", 0.2368, 0, 0.4288], ["Pd", "4i", 0.2398, 0, 0.0679], ["Pd", "4i", 0.2834, 0, 0.7603], ["Pd", "4i", 0.4913, 0, 0.0969], ["Sn", "2a", 0, 0, 0], ["Sn", "2d", 0, 0.5, 0.5], ["Sn", "4i", 0.2975, 0, 0.2608], ["Sn", "4i", 0.3475, 0, 0.596], ["Sn", "4i", 0.3506, 0, 0.948], ["Sn", "4i", 0.4688, 0, 0.2794]], "relaxed_in": "r²SCAN", "starting_structure": "a calculated one from the Materials Project"}, "ground_state": {"method": "r²SCAN", "program": "our DFT code", "energy_above_hull_meV_per_atom": 11, "magnetic_order_without_4f_moments": "none"}, "notes_on_the_results": {"notes": ["The plasma frequency is 3.62 eV along b, 2.32 at 12° from [101] and 1.68 at 21° from c, with a root mean square of 2.66. On their own k-mesh, these sums have 0.40 states per eV and atom at the Fermi level.", "The resistivity times λ is 16.7 × 10⁻¹⁶ Ω m² along b, 38.7 at 8° from [101] and 62.2 at 19° from [10−1], with a harmonic mean of 29.4."]}, "run_times": {"this_property": ["Our DFT code, r²SCAN single point with band energies, 8 runs (26 atoms, 96 k-points): from 41 s (bands at 46 k-points) to 2.6 min (bands at 320 k-points) on 16 vCPUs (AMD EPYC), summing to 16 min.", "BoltzTraP2, band interpolation and Boltzmann transport, 4 runs (26 atoms, 12 bands): from 2 s (46 irreducible k-points) to 5 s (787 irreducible k-points) on 4 vCPUs (AMD EPYC), summing to 13 s.", "Together these used 4.3 vCPU-hours."]}}